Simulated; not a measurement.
{"formula": "Hf2TiS6", "space_group": "C2/m", "property": "point defect", "of": {"defect": "S vacancy", "site": ["S", "4i", 0.3689, 0, 0.9778]}, "method": {"name": "r²SCAN+rVV10 supercell at one k-point, searched from several starting structures in PBEsol, corrected for its size, and set against HSE06's band edges", "program": "VASP 6.6.1, with our DFT code for the band edges and the permittivity, and pydefect 0.10.1 for the correction", "known_error": "Seven anion vacancies' levels were 0.6 eV from measured ones on average; formation energies were 0.5 eV off for Schottky and Frenkel pairs, nearly all in halides, and a like calculation of neutral oxygen vacancies was 0.8 eV off."}, "caution": "Some of these results are doubtful; see the notes after them.", "structure": {"cell": {"a": 13.21, "b": 3.564, "c": 8.495, "beta": 105.65}, "sites": [["Hf", "4i", 0.3342, 0, 0.6719], ["Ti", "2a", 0, 0, 0], ["S", "4i", 0.0262, 0, 0.2949], ["S", "4i", 0.306, 0, 0.3623], ["S", "4i", 0.3689, 0, 0.9778]], "relaxed_in": "r²SCAN+rVV10", "starting_structure": "a calculated one from the Alexandria database"}, "values": {"host_band_gap_eV": 1.31, "stable_charges": [2, 1, 0], "further_charges_may_be_stable": true, "transition_levels": [{"charges": "+2/+1", "above_valence_band_eV": null, "below_conduction_band_eV": null}, {"charges": "+1/0", "above_valence_band_eV": null, "below_conduction_band_eV": null}], "formation_energy_with_fermi_level_at_valence_band_top_eV": {"+2": null, "+1": 0.69, "0": null}, "formation_energy_with_fermi_level_in_mid_gap_eV": null, "growth_for_these_energies": {"favours_the_defect": "most", "chemical_potentials_from_elements_at_0_K_eV": {"S": -0.72}, "in_equilibrium_with": ["the phases into which the crystal would decompose, in its place", "solid TiS₂ from the Materials Project", "solid Ti₁₃S₂₄ from the Materials Project"]}, "opposite_growth": {"chemical_potentials_from_elements_at_0_K_eV": {"S": -0.15}, "in_equilibrium_with": ["the phases into which the crystal would decompose, in its place", "solid HfS₂ from the Materials Project", "solid HfS₃ from the Materials Project"], "adds_to_formation_energy_eV": 0.57}, "unpaired_electrons": {"+2": 0, "+1": 1}}, "ground_state": {"method": "r²SCAN+rVV10", "program": "our DFT code", "energy_above_hull_meV_per_atom": 14, "magnetic_order": "none"}, "notes_on_the_results": {"notes": ["Charges from +2 to 0 were calculated, in a supercell of 54 atoms whose images lie 10.7 Å apart. There, at one mean-value k-point, away from Γ, VASP relaxed seven defect structures with PBEsol, and then, with r²SCAN+rVV10, the best at each charge that the defect held. A relaxation stops, often at its first step in the second functional, once it is predicted to gain under 4 meV more in the first or 8 meV in the second, and that gain is counted. One that runs out of steps may have up to 50 meV left. The size correction (after Kumagai and Oba) uses a static permittivity of 6 to over 200 by axis. Of three sites it is on the one that is lowest at a charge of +2, by 0.48 and 0.65 eV in PBEsol. Its other charges were started only there, and on another site its levels may differ.", "Aligned by the mean electrostatic potential, HSE06's valence-band top lies 0.28 eV below r²SCAN+rVV10's, and its conduction-band bottom 0.31 eV above r²SCAN+rVV10's, whose gap is 0.71 eV with the supercell's settings. These values leave out spin–orbit coupling, which hardly changes the ground state's gap. Unless it is said below, a deep level stays put while those edges move, so its depth changes by that edge's shift.", "The level (+1/0) isn't given: a further electron may well be held like the one before it, but this method can't show how deeply. It isn't known whether the defect can turn negative. It isn't clear whether one of its orbitals shifts with a band edge from r²SCAN to HSE06, which leaves its level (+2/+1) unsettled.", "At a charge of +2, its 2 nearest Ti (at first 2.46 Å away) move about 0.35 Å outwards, and its nearest Hf (at first 2.51 Å away) moves about 0.3 Å outwards. At a charge of +1, with one unpaired electron and 87% of the atoms' spin on three Ti, its 2 nearest Ti (at first 2.46 Å away) move about 0.35 Å outwards, and its nearest Hf (at first 2.51 Å away) moves about 0.3 Å outwards.", "These energies put the crystal 14 meV per atom above its competing phases of other formulas, which is within the functional's error, so it is taken as level with them, which narrows the chemical potentials' range or fixes them.", "At a charge of +1 the defect can capture a hole from the valence-band top, which frees 0.77 eV. Its luminescence isn't settled, since its level (+2/+1) turns on whether one of its orbitals moves with a band edge, which is in doubt, so these numbers are only for information. The atoms then move, by 1.3 amu^½ Å in mass-weighted distance, and give 0.31 eV to phonons, so the emission peaks at 0.46 eV. Of that relaxation, 0.22 eV is the correction for the cell's size, mostly for the ions' polarisation beyond it. The motion and its forces are only those within the cell. By the forces that set off that motion, the phonons' mean energy is 32 meV, and so the Huang–Rhys factor is 9.8. That makes the band 0.24 eV wide at half its height in the cold, and 0.32 eV at 300 K. The two states' parabolas cross 0.17 eV up, which is the classical barrier to capture without light. Any error in HSE06's gap passes into these energies.", "These numbers aren't settled, and are only for information. With the Fermi level at the valence-band top, the formation energy came out at −0.08 eV at a charge of +2 and 1.99 eV or less at 0. A bound isn't a run's energy, but that of the next charge with a weakly bound carrier added. Counted from the valence-band top, the runs put the level (+2/+1) at 0.77 eV. In mid-gap the formation energy came out at 1.23 eV.", "The remaining notes are on the crystal's structure and ground state.", "At its size, the gap in r²SCAN+rVV10 is typically 20 to 40% too narrow, by our tests, and can be under half the real one."]}, "run_times": {"this_property": ["Our DFT code, r²SCAN single point, 2 runs (9 atoms): 7 s (60 k-points) and 16 s (225 k-points) on 4 vCPUs (AMD EPYC).", "Our DFT code, r²SCAN single point with band energies (9 atoms, 120 k-points, bands at 206 k-points): 10 s on 16 vCPUs (AMD EPYC).", "Our DFT code, r²SCAN single point with band energies (9 atoms, 120 k-points, bands at 52 k-points): 15 s on 4 vCPUs (AMD EPYC).", "Our DFT code, HSE06 single point with band energies (9 atoms, 96 k-points, bands at 8 k-points): 60 min on 16 vCPUs (AMD EPYC).", "Our DFT code, r²SCAN single point with band energies (9 atoms, 135 k-points, bands at 4 k-points): 9 s on 4 vCPUs (AMD EPYC).", "Our DFT code, r²SCAN DFPT Γ-point phonons, permittivity and Born charges with their ground state (9 atoms, 225 k-points, further k-points of its own for the field's response): 67 s on 16 vCPUs (AMD EPYC).", "Our DFT code, r²SCAN DFPT Γ-point phonons with their ground state (9 atoms, 960 k-points): 1.7 min on 16 vCPUs (AMD EPYC).", "pydefect, finite-size charge corrections, 12 runs: 2 to 8 s each on 4 vCPUs, summing to 45 s.", "Its runs, timed or not, include those on the perfect crystal, and any on an element, but not those behind its hull of competing phases."]}}